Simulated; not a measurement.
{"formula": "Rh5GeB2", "space_group": "Immm", "property": "relaxed structure and formation energy", "method": {"name": "r²SCAN", "program": "dft", "known_error": "On alloys and other crystals with few anions or none in our tests, it missed measured formation enthalpies by 0.05 eV per atom and volumes by 1.5% on average. Its competing phases and elements may have used any of our builds. Put on one zero, their energies agreed within 0.13 meV per atom in nine of ten, but about one magnetic run in fifty ended in another state."}, "notes": ["A learned potential took the relaxation's first steps, and DFT finished it. No distortion of lower symmetry was looked for, except any that an order of spins or orbitals brings, so the crystal may be unstable against one.", "The hull is built from a list of measured and predicted phases of these elements, in the same method. Most of those were relaxed by a learned potential and then loosely by DFT, which in a few left the potential's cell as it was.", "In our tests the cohesive energies of 22 transition metals missed by 0.4 eV per atom on average, and a compound carries its elements' errors in proportion.", "The states at the Fermi level are averaged over about 0.1 eV.", "A label such as Rh1 counts that element's sites, in the structure's order.", "Our list of phases has no other structure of this formula, so none was compared."], "structure": {"cell": {"a": 3.15, "b": 5.457, "c": 11.503}, "sites": [["Rh", "2a", 0, 0, 0], ["Rh", "8l", 0, 0.2537, 0.3481], ["Ge", "2d", 0.5, 0, 0.5], ["B", "4i", 0, 0, 0.2006]], "relaxed_in": "r²SCAN", "before_relaxation": {"source": "a calculated one from the Alexandria database", "space_group": "Immm", "cell": {"a": 3.156, "b": 5.517, "c": 11.659}, "sites": [["Rh", "2a", 0, 0, 0], ["Rh", "8l", 0, 0.2533, 0.3478], ["Ge", "2d", 0.5, 0, 0.5], ["B", "4i", 0, 0, 0.2005]]}}, "values": {"formation_energy_eV_per_atom": -0.325, "energy_above_hull_meV_per_atom": 85, "cohesive_energy_eV_per_atom": 5.76, "band_gap_eV": 0.0, "states_at_fermi_level_per_eV_per_atom": 0.5, "unenhanced_sommerfeld_coefficient_mJ_per_K2_per_mol_of_atoms": 1.19, "density_g_per_cm3": 10.22, "volume_Å3_per_atom": 12.36, "magnetic_order": "none", "dimensions_of_bonding": 3, "is_polar": false, "nearest_neighbours_Å": {"Rh–B": 2.14, "Rh–Ge": 2.73}, "neighbours": {"Rh1": "2 B at 2.31 Å (180° apart), 8 Rh at 2.71 Å and 2 Ge at 2.73 Å", "Rh2": "3 B (2 at 2.14 and 1 at 2.19 Å), 6 Rh at 2.69 to 2.77 Å and 2 Ge at 2.73 Å", "Ge": "10 Rh at 2.73 Å", "B": "7 Rh (4 at 2.14, 2 at 2.19 and 1 at 2.31 Å)"}, "shortest_distances_of_other_pairs_Å": {"Ge–Ge": 3.15}, "lowest_mixture_of_other_formulas": [{"formula": "Rh3B2", "space_group": "P6_3/mmc", "share_of_atoms": 0.625, "formation_energy_eV_per_atom": -0.376, "structure_is_from": "our own calculations"}, {"formula": "Rh2Ge", "space_group": "Pnma", "share_of_atoms": 0.375, "formation_energy_eV_per_atom": -0.468, "structure_is_from": "the Materials Project"}], "energy_above_that_mixture_meV_per_atom": 85}, "notes_on_the_results": {"notes": ["The formation energy is relative to fcc Rh, diamond Ge and α-rhombohedral B.", "No lower state came from starting with parallel or opposed spins."]}, "run_times": {"relaxation_and_ground_state": ["The learned potential PET-MAD, first guess at the structure, which DFT may not use (8 atoms): 12 s on 4 vCPUs (AMD EPYC).", "r²SCAN single point, 8 runs (8 atoms): from 6 s (432 k-points, light settings) to 25 s (432 k-points, spin-polarised, light settings) on 4 vCPUs, summing to 97 s.", "r²SCAN single point, 4 runs (16 atoms, spin-polarised, light settings): from 13 s (200 k-points) to 15 s (216 k-points) on 16 vCPUs (AMD EPYC), summing to 55 s.", "r²SCAN relaxation (8 atoms, 432 k-points, 8 steps): 8 s on 16 vCPUs (AMD EPYC).", "r²SCAN single point with band energies (8 atoms, 480 k-points, bands at 371 k-points): 8 s on 16 vCPUs (AMD EPYC).", "Together these used 26 vCPU-minutes."]}}